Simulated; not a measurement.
{"material": "V₂Ga₅ on AlP(001)", "family": "metallic compounds on III–V and II–VI semiconductors", "design": {"semiconductor": "AlP", "face": "(001)", "contact": "V2Ga5"}, "name": "V₂Ga₅ on AlP(001)", "semiconductor": "AlP", "semiconductor_face": "(001)", "contact": "V2Ga5", "contact_structure": "relaxed from COD 9008112", "contact_space_group": "P4/mbm", "spin": "none, so any magnetic order is left out", "terminating_element": null, "segregated_element": null, "method": "Periodic cells of alternating semiconductor and contact, each with two interfaces and its own orientation of the contact, which takes the strain. The learned potential PET-MAD chose each cell's endings and arrangement. Our DFT code then relaxed all but the semiconductor's middle in r²SCAN (PAW, 480 eV). A barrier joins r²SCAN's Fermi level to the bulk's HSE06 band edges through the electrostatic potential in that middle, with spin–orbit coupling in the valence edge. It and the interface energy are means of the cell's two interfaces. The interface energy is against the bulk semiconductor and the strained contact, whose strain energy is the learned potential's, at the chemical potentials given, and against the pure element for any added atoms. A relaxation has settled once its forces are under 0.12 eV/Å and the next step promises under 0.03 eV, or once they are under 0.35 eV/Å and two steps have gained under 0.03 eV.", "check_against_measurements": {"summary": "This method failed its comparison with measurements on such contacts. Against 47 published barriers of cleanly laid contacts on III–V crystals, nearly all pure metals and two on an antimony-covered face, it was 0.30 eV off (root mean square), and 0.19 eV too low on average. The difference between two contacts on one crystal was 0.22 eV off, which is worse than the 0.17 eV of predicting none, though the difference between two semiconductors under one metal did beat that. These compounds, the ordered alloys and interface energies are unchecked. So these values are this method's, and aren't known to be a real contact's.", "properties": {}}, "notes": ["with one cell, the barrier is that of the arrangement found, and another search could give a different one", "every interface is clean and at 0 K; the search lets the outer 3 to 4 Å of each crystal mix, which for a reactive metal can take up most or all of the contact, as that may be only 11 Å thick", "the search is short and can miss the lowest arrangement, and the barriers have no image lowering or band bending", "the k-mesh is shifted to leave out the zone's centre, so states at a band's very edge aren't sampled; a negative barrier means that the Fermi level lies in the band, and its size is rough", "VASP supplied the band edges' small steps from the k-mesh to the true extrema, and the spin–orbit shift"], "caution": "Some of these results are doubtful; see the notes after them.", "electron_barrier_eV": 0.64, "hole_barrier_eV": 1.62, "hse06_band_gap_eV": 2.26, "interface_energy_J_per_m2": 1.08, "values_are": "means over the cells", "cells_without_a_result": 0, "barrier_standard_error_eV": 0.14, "barrier_standard_error_is": "from the 0.14 eV by which such a contact's cells usually scatter", "chemical_potentials_against_the_elements_eV": {"Al": -0.75, "P": -0.75, "V": -0.47, "Ga": -0.19}, "cells": [{"contact_face": "(210)", "contact_strains_percent": [3.1, -3.8], "area_angstrom2": 104.8, "formula": "Al56Ga67P63V32", "electron_barrier_eV": 0.64, "hole_barrier_eV": 1.62, "interface_energy_J_per_m2": 1.08, "k_mesh": [6, 2, 1], "largest_force_eV_per_angstrom": 0.083, "relaxation_settled": true, "thickest_mixed_layer_angstrom": 0.0, "contact_atoms": 99, "contact_atoms_over_3.6_angstrom_from_the_semiconductors": 66, "structure_from_the_learned_potential": {"lattice_angstrom": [[3.869, 3.869, 0.0], [-15.477, 11.608, 0.0], [3.571, -3.599, 37.445]], "species": ["Ga", "Ga", "Ga", "Ga", "Ga", "Ga", "Ga", "Ga", "Ga", "Ga", "Ga", "Ga", "V", "V", "V", "V", "Ga", "Ga", "Ga", "V", "Ga", "Ga", "Ga", "V", "V", "V", "Ga", "P", "P", "P", "P", "P", "P", "P", "Al", "Al", "Al", "Al", "Al", "Al", "Al", "P", "P", "P", "P", "P", "P", "P", "Al", "Al", "Al", "Al", "Al", "Al", "Al", "P", "P", "P", "P", "P", "P", "P", "Al", "Al", "Al", "Al", "Al", "Al", "Al", "P", "P", "P", "P", "P", "P", "P", "Al", "Al", "Al", "Al", "Al", "Al", "Al", "P", "P", "P", "P", "P", "P", "P", "Al", "Al", "Al", "Al", "Al", "Al", "Al", "P", "P", "P", "P", "P", "P", "P", "Al", "Al", "Al", "Al", "Al", "Al", "Al", "P", "P", "P", "P", "P", "P", "P", "Al", "Al", "Al", "Al", "Al", "Al", "Al", "P", "P", "P", "P", "P", "P", "P", "Al", "Al", "Al", "Al", "Al", "Al", "Al", "P", "P", "P", "P", "P", "P", "P", "V", "V", "V", "Ga", "Ga", "V", "Ga", "Ga", "Ga", "Ga", "V", "V", "V", "V", "Ga", "Ga", "Ga", "Ga", "Ga", "Ga", "Ga", "Ga", "Ga", "Ga", "Ga", "Ga", "Ga", "Ga", "V", "V", "V", "V", "Ga", "Ga", "Ga", "Ga", "Ga", "Ga", "V", "V", "V", "V", "Ga", "Ga", "Ga", "Ga", "Ga", "Ga", "Ga", "Ga", "Ga", "Ga", "Ga", "Ga", "Ga", "Ga", "V", "V", "V", "V", "Ga", "Ga", "Ga", "Ga", "Ga", "Ga", "V", "V", "V", "V", "Ga", "Ga"], "cartesian_positions_angstrom": [[-4.591, 6.541, -14.707], [-2.606, 8.426, -14.658], [1.814, 3.935, -14.359], [-0.132, 2.019, -14.271], [-10.085, 8.263, -14.166], [-8.153, 10.159, -14.101], [-0.727, 6.496, -13.78], [-2.768, 4.717, -13.776], [-11.795, 13.712, -13.613], [-11.866, 9.966, -13.508], [-13.714, 11.726, -13.368], [-9.88, 11.947, -13.344], [-6.632, 6.527, -12.906], [-4.557, 8.584, -12.894], [3.32, 4.172, -12.138], [1.488, 2.395, -12.136], [-6.986, 8.945, -12.071], [-4.262, 6.241, -12.013], [-2.214, 7.998, -12.012], [-7.618, 11.694, -12.013], [0.841, 4.883, -11.964], [-1.126, 3.047, -11.93], [-8.991, 7.193, -12.018], [-9.667, 9.718, -11.968], [-3.622, 3.628, -11.61], [-1.732, 5.532, -11.519], [-11.719, 11.7, -11.412], [-3.818, 9.523, -10.587], [-11.754, 13.886, -10.486], [-11.642, 9.57, -10.328], [0.034, 1.652, -10.252], [-7.868, 10.15, -10.217], [-3.68, 5.281, -9.954], [0.013, 5.922, -9.911], [-9.785, 13.62, -9.032], [-5.786, 9.709, -9.058], [-5.818, 5.764, -8.99], [-13.508, 13.577, -8.914], [-9.774, 9.692, -8.868], [-1.817, 1.907, -8.777], [-1.878, 5.767, -8.579], [-5.824, 7.754, -7.666], [-9.728, 11.687, -7.596], [-13.52, 11.617, -7.579], [-9.656, 7.719, -7.577], [1.957, 3.833, -7.478], [-1.977, 7.805, -7.464], [-1.887, 3.791, -7.371], [-7.754, 11.614, -6.197], [-3.935, 7.744, -6.16], [-7.728, 7.742, -6.187], [0.054, 3.862, -6.087], [-3.888, 3.869, -6.114], [-11.612, 11.613, -6.159], [3.91, 3.864, -6.151], [-11.608, 9.673, -4.788], [-3.869, 9.673, -4.788], [-7.738, 9.673, -4.788], [0.0, 5.804, -4.788], [-3.869, 5.804, -4.788], [-11.608, 13.542, -4.788], [0.0, 1.935, -4.788], [-5.804, 9.673, -3.42], [-1.935, 5.804, -3.42], [-5.804, 5.804, -3.42], [-13.542, 13.542, -3.42], [-1.935, 1.935, -3.42], [-9.673, 9.673, -3.42], [-9.673, 13.542, -3.42], [-9.673, 7.738, -2.052], [-1.935, 7.738, -2.052], [-5.804, 7.738, -2.052], [1.935, 3.869, -2.052], [-1.935, 3.869, -2.052], [-9.673, 11.608, -2.052], [-13.542, 11.608, -2.052], [-3.869, 7.738, -0.684], [0.0, 3.869, -0.684], [-3.869, 3.869, -0.684], [-11.608, 11.608, -0.684], [3.869, 3.869, -0.684], [-7.738, 7.738, -0.684], [-7.738, 11.608, -0.684], [-3.869, 9.673, 0.684], [0.0, 5.804, 0.684], [-3.869, 5.804, 0.684], [-11.608, 13.542, 0.684], [0.0, 1.935, 0.684], [-7.738, 9.673, 0.684], [-11.608, 9.673, 0.684], [-1.935, 5.804, 2.052], [1.935, 1.935, 2.052], [-1.935, 1.935, 2.052], [-9.673, 9.673, 2.052], [-9.673, 13.542, 2.052], [-5.804, 5.804, 2.052], [-5.804, 9.673, 2.052], [-1.935, 7.738, 3.42], [1.935, 3.869, 3.42], [-1.935, 3.869, 3.42], [-9.673, 11.608, 3.42], [-13.542, 11.608, 3.42], [-5.804, 7.738, 3.42], [-9.673, 7.738, 3.42], [0.0, 3.869, 4.788], [-11.608, 11.608, 4.788], [3.869, 3.869, 4.788], [-7.738, 7.738, 4.788], [-7.738, 11.608, 4.788], [-3.869, 3.869, 4.788], [-3.869, 7.738, 4.788], [-0.074, 5.825, 6.134], [-11.576, 13.534, 6.14], [-0.015, 1.935, 6.12], [-7.707, 9.661, 6.202], [-11.566, 9.658, 6.173], [-3.894, 5.811, 6.176], [-3.864, 9.673, 6.209], [-1.987, 2.017, 7.408], [-13.539, 13.524, 7.43], [-9.642, 13.466, 7.507], [-1.978, 5.882, 7.556], [-9.636, 9.655, 7.575], [-5.796, 5.796, 7.602], [-5.782, 9.619, 7.62], [1.855, 3.924, 8.663], [-13.472, 11.57, 8.776], [-2.011, 3.905, 8.838], [-9.672, 7.728, 8.962], [-9.664, 11.589, 9.004], [-5.69, 7.67, 9.066], [-1.948, 7.76, 9.054], [-0.038, 0.061, 9.871], [-0.026, 3.972, 10.059], [-7.717, 7.554, 10.282], [-11.657, 11.608, 10.306], [-7.715, 11.642, 10.377], [-3.825, 3.963, 10.354], [-3.785, 7.617, 10.588], [0.122, 1.946, 11.202], [-12.143, 13.744, 11.243], [-7.34, 9.551, 11.495], [-0.241, 5.809, 11.541], [-3.911, 9.634, 11.876], [-11.805, 9.745, 11.899], [-3.498, 5.626, 12.037], [-0.278, 0.205, 12.803], [1.689, 2.177, 12.897], [-7.768, 7.802, 13.204], [-10.285, 8.426, 13.296], [1.138, 4.663, 13.229], [-5.831, 9.773, 13.27], [-0.911, 2.775, 13.253], [-11.206, 13.158, 13.314], [-13.313, 11.332, 13.308], [-8.54, 10.457, 13.34], [-3.401, 3.419, 13.36], [-1.531, 5.277, 13.426], [-8.873, 12.862, 14.19], [-10.928, 10.79, 14.196], [-5.538, 7.515, 14.504], [-3.573, 9.43, 14.612], [-1.769, 7.538, 14.646], [-3.758, 5.628, 14.715], [2.76, 3.049, 15.065], [0.668, 1.22, 15.068], [-7.308, 9.27, 15.352], [-9.175, 7.302, 15.399], [0.112, 5.665, 15.552], [-1.88, 3.77, 15.619], [-12.886, 10.944, 15.943], [-10.9, 12.824, 16.0], [-10.978, 9.048, 16.105], [-9.066, 11.011, 16.122], [-3.738, 7.607, 16.547], [-5.666, 5.679, 16.55], [-13.202, 13.186, 17.235], [-11.27, 15.123, 17.234], [-0.319, 2.242, 17.265], [1.62, 4.169, 17.26], [-3.261, 5.197, 17.319], [-1.315, 7.115, 17.246], [-6.166, 8.118, 17.375], [-8.093, 6.174, 17.457], [-6.81, 10.697, 17.531], [-8.746, 8.761, 17.523], [-0.831, 4.694, 18.014], [-2.772, 2.753, 17.998], [-10.953, 12.882, 18.711], [-12.896, 10.954, 18.713], [-9.106, 11.051, 18.806], [-11.031, 9.106, 18.838], [-4.675, 6.627, 18.967], [-2.719, 8.541, 18.958], [2.744, 3.044, 19.362], [0.802, 1.118, 19.359], [-7.212, 9.166, 19.66], [-9.166, 7.246, 19.678], [-2.798, 4.744, 19.863], [-0.87, 6.686, 19.844], [-0.968, 2.893, 20.016], [0.975, 4.822, 20.01], [-9.142, 13.02, 20.704], [-11.096, 11.066, 20.699], [-3.14, 7.02, 21.146], [-5.064, 5.093, 21.146], [-5.7, 7.648, 21.25], [-3.778, 9.591, 21.188], [-8.651, 10.585, 21.325], [-10.586, 8.654, 21.437], [-11.6, 13.522, 21.458], [-13.543, 11.595, 21.46], [-0.659, 0.641, 21.49], [1.279, 2.57, 21.494], [-6.23, 10.079, 22.027], [-8.136, 8.162, 21.978], [-0.917, 6.73, 22.598], [-2.831, 4.781, 22.588]]}, "structure_relaxed_in_r2scan": {"lattice_angstrom": [[3.869, 3.869, 0.0], [-15.477, 11.608, 0.0], [3.581, -3.598, 37.479]], "species": ["Ga", "Ga", "Ga", "Ga", "Ga", "Ga", "Ga", "Ga", "Ga", "Ga", "Ga", "Ga", "V", "V", "V", "V", "Ga", "Ga", "Ga", "V", "Ga", "Ga", "Ga", "V", "V", "V", "Ga", "P", "P", "P", "P", "P", "P", "P", "Al", "Al", "Al", "Al", "Al", "Al", "Al", "P", "P", "P", "P", "P", "P", "P", "Al", "Al", "Al", "Al", "Al", "Al", "Al", "P", "P", "P", "P", "P", "P", "P", "Al", "Al", "Al", "Al", "Al", "Al", "Al", "P", "P", "P", "P", "P", "P", "P", "Al", "Al", "Al", "Al", "Al", "Al", "Al", "P", "P", "P", "P", "P", "P", "P", "Al", "Al", "Al", "Al", "Al", "Al", "Al", "P", "P", "P", "P", "P", "P", "P", "Al", "Al", "Al", "Al", "Al", "Al", "Al", "P", "P", "P", "P", "P", "P", "P", "Al", "Al", "Al", "Al", "Al", "Al", "Al", "P", "P", "P", "P", "P", "P", "P", "Al", "Al", "Al", "Al", "Al", "Al", "Al", "P", "P", "P", "P", "P", "P", "P", "V", "V", "V", "Ga", "Ga", "V", "Ga", "Ga", "Ga", "Ga", "V", "V", "V", "V", "Ga", "Ga", "Ga", "Ga", "Ga", "Ga", "Ga", "Ga", "Ga", "Ga", "Ga", "Ga", "Ga", "Ga", "V", "V", "V", "V", "Ga", "Ga", "Ga", "Ga", "Ga", "Ga", "V", "V", "V", "V", "Ga", "Ga", "Ga", "Ga", "Ga", "Ga", "Ga", "Ga", "Ga", "Ga", "Ga", "Ga", "Ga", "Ga", "V", "V", "V", "V", "Ga", "Ga", "Ga", "Ga", "Ga", "Ga", "V", "V", "V", "V", "Ga", "Ga"], "cartesian_positions_angstrom": [[-4.585, 6.514, -14.706], [-2.628, 8.42, -14.645], [1.827, 3.952, -14.393], [-0.111, 2.023, -14.299], [-10.095, 8.246, -14.18], [-8.153, 10.135, -14.103], [-0.758, 6.51, -13.8], [-2.769, 4.703, -13.785], [-11.769, 13.739, -13.647], [-11.89, 9.941, -13.532], [-13.669, 11.733, -13.411], [-9.91, 11.923, -13.407], [-6.616, 6.582, -12.927], [-4.635, 8.543, -12.925], [3.349, 4.168, -12.144], [1.508, 2.408, -12.178], [-7.027, 8.953, -12.034], [-4.284, 6.225, -11.991], [-2.275, 8.022, -11.938], [-7.648, 11.71, -11.999], [0.859, 4.892, -12.011], [-1.119, 3.049, -11.922], [-9.001, 7.178, -12.011], [-9.712, 9.712, -12.0], [-3.644, 3.607, -11.606], [-1.725, 5.542, -11.536], [-11.713, 11.688, -11.429], [-3.826, 9.531, -10.572], [-11.749, 13.848, -10.473], [-11.626, 9.598, -10.289], [0.074, 1.686, -10.255], [-7.871, 10.142, -10.188], [-3.691, 5.281, -9.942], [0.024, 5.858, -9.918], [-9.779, 13.614, -9.021], [-5.794, 9.685, -9.074], [-5.816, 5.775, -9.013], [-13.5, 13.578, -8.898], [-9.764, 9.676, -8.839], [-1.802, 1.923, -8.824], [-1.871, 5.789, -8.601], [-5.822, 7.748, -7.656], [-9.722, 11.682, -7.579], [-13.519, 11.614, -7.564], [-9.65, 7.694, -7.567], [1.969, 3.853, -7.486], [-1.977, 7.819, -7.465], [-1.89, 3.801, -7.39], [-7.748, 11.612, -6.201], [-3.933, 7.742, -6.169], [-7.723, 7.739, -6.191], [0.055, 3.866, -6.107], [-3.885, 3.869, -6.131], [-11.611, 11.61, -6.16], [3.908, 3.865, -6.156], [-11.608, 9.673, -4.788], [-3.869, 9.673, -4.788], [-7.738, 9.673, -4.788], [0.0, 5.804, -4.788], [-3.869, 5.804, -4.788], [-11.608, 13.542, -4.788], [0.0, 1.935, -4.788], [-5.804, 9.673, -3.42], [-1.935, 5.804, -3.42], [-5.804, 5.804, -3.42], [-13.542, 13.542, -3.42], [-1.935, 1.935, -3.42], [-9.673, 9.673, -3.42], [-9.673, 13.542, -3.42], [-9.673, 7.738, -2.052], [-1.935, 7.738, -2.052], [-5.804, 7.738, -2.052], [1.935, 3.869, -2.052], [-1.935, 3.869, -2.052], [-9.673, 11.608, -2.052], [-13.542, 11.608, -2.052], [-3.869, 7.738, -0.684], [0.0, 3.869, -0.684], [-3.869, 3.869, -0.684], [-11.608, 11.608, -0.684], [3.869, 3.869, -0.684], [-7.738, 7.738, -0.684], [-7.738, 11.608, -0.684], [-3.869, 9.673, 0.684], [0.0, 5.804, 0.684], [-3.869, 5.804, 0.684], [-11.608, 13.542, 0.684], [0.0, 1.935, 0.684], [-7.738, 9.673, 0.684], [-11.608, 9.673, 0.684], [-1.935, 5.804, 2.052], [1.935, 1.935, 2.052], [-1.935, 1.935, 2.052], [-9.673, 9.673, 2.052], [-9.673, 13.542, 2.052], [-5.804, 5.804, 2.052], [-5.804, 9.673, 2.052], [-1.935, 7.738, 3.42], [1.935, 3.869, 3.42], [-1.935, 3.869, 3.42], [-9.673, 11.608, 3.42], [-13.542, 11.608, 3.42], [-5.804, 7.738, 3.42], [-9.673, 7.738, 3.42], [0.0, 3.869, 4.788], [-11.608, 11.608, 4.788], [3.869, 3.869, 4.788], [-7.738, 7.738, 4.788], [-7.738, 11.608, 4.788], [-3.869, 3.869, 4.788], [-3.869, 7.738, 4.788], [-0.069, 5.825, 6.131], [-11.575, 13.535, 6.136], [-0.012, 1.937, 6.119], [-7.709, 9.662, 6.193], [-11.57, 9.659, 6.167], [-3.898, 5.814, 6.169], [-3.868, 9.674, 6.197], [-1.981, 2.02, 7.423], [-13.536, 13.526, 7.443], [-9.646, 13.47, 7.516], [-1.977, 5.887, 7.558], [-9.639, 9.657, 7.573], [-5.806, 5.798, 7.598], [-5.785, 9.621, 7.62], [1.862, 3.923, 8.673], [-13.464, 11.572, 8.783], [-2.0, 3.918, 8.835], [-9.684, 7.73, 8.952], [-9.668, 11.586, 8.991], [-5.7, 7.672, 9.052], [-1.951, 7.768, 9.036], [-0.029, 0.077, 9.891], [-0.02, 3.991, 10.086], [-7.73, 7.554, 10.276], [-11.642, 11.608, 10.33], [-7.729, 11.633, 10.382], [-3.823, 3.969, 10.35], [-3.789, 7.605, 10.584], [0.061, 1.969, 11.21], [-12.138, 13.736, 11.225], [-7.33, 9.552, 11.466], [-0.212, 5.831, 11.531], [-3.885, 9.635, 11.853], [-11.811, 9.731, 11.867], [-3.511, 5.623, 12.031], [-0.274, 0.2, 12.81], [1.67, 2.154, 12.882], [-7.771, 7.784, 13.183], [-10.284, 8.44, 13.247], [1.138, 4.657, 13.216], [-5.799, 9.781, 13.242], [-0.919, 2.779, 13.274], [-11.217, 13.151, 13.282], [-13.287, 11.284, 13.231], [-8.529, 10.445, 13.284], [-3.408, 3.407, 13.399], [-1.511, 5.304, 13.433], [-8.906, 12.8, 14.183], [-10.867, 10.824, 14.193], [-5.535, 7.507, 14.483], [-3.58, 9.433, 14.619], [-1.776, 7.562, 14.648], [-3.742, 5.637, 14.719], [2.744, 3.047, 15.062], [0.686, 1.179, 15.07], [-7.318, 9.282, 15.324], [-9.197, 7.321, 15.387], [0.119, 5.676, 15.565], [-1.86, 3.762, 15.631], [-12.883, 10.924, 15.925], [-10.92, 12.835, 15.984], [-10.994, 9.062, 16.099], [-9.066, 11.008, 16.139], [-3.752, 7.622, 16.57], [-5.676, 5.693, 16.563], [-13.211, 13.174, 17.238], [-11.264, 15.12, 17.244], [-0.313, 2.227, 17.279], [1.629, 4.154, 17.265], [-3.256, 5.191, 17.318], [-1.315, 7.115, 17.241], [-6.182, 8.131, 17.362], [-8.104, 6.179, 17.466], [-6.815, 10.709, 17.522], [-8.76, 8.766, 17.512], [-0.807, 4.686, 18.005], [-2.76, 2.728, 18.008], [-10.949, 12.866, 18.702], [-12.908, 10.95, 18.716], [-9.115, 11.055, 18.81], [-11.029, 9.098, 18.842], [-4.668, 6.616, 18.975], [-2.724, 8.536, 18.972], [2.75, 3.028, 19.37], [0.793, 1.12, 19.377], [-7.225, 9.169, 19.657], [-9.158, 7.228, 19.672], [-2.793, 4.735, 19.868], [-0.874, 6.68, 19.848], [-0.978, 2.898, 20.039], [0.973, 4.814, 20.024], [-9.144, 13.043, 20.715], [-11.12, 11.058, 20.692], [-3.131, 7.018, 21.168], [-5.061, 5.083, 21.162], [-5.691, 7.644, 21.25], [-3.769, 9.589, 21.185], [-8.653, 10.59, 21.335], [-10.578, 8.648, 21.444], [-11.604, 13.517, 21.466], [-13.554, 11.6, 21.473], [-0.675, 0.629, 21.509], [1.28, 2.577, 21.507], [-6.206, 10.072, 22.009], [-8.116, 8.158, 21.972], [-0.909, 6.717, 22.61], [-2.831, 4.769, 22.567]]}}], "notes_on_the_results": {"notes": ["in cell 1 the two interfaces together are rich in the semiconductor's anions, as the search could choose among a face's endings and add atoms; a real contact with fewer to draw on could have another barrier", "the chemical potentials given are in the middle of the range that the two crystals allow; the search could add or remove atoms at those, as if from a reservoir, and the interface energy includes what that gained; had the two crystals been their only source, with pure elements left over, the same cells would give about 1.7 J/m², or less if those elements reacted in turn"]}, "run_times": ["structure search with the learned potential PET-MAD (218 atoms): 845 s on 16 vCPUs (AMD EPYC).", "r²SCAN relaxation in our DFT code (218 atoms): 205 s on 60 vCPUs (AMD EPYC).", "r²SCAN single point in our DFT code (218 atoms): 641 s on 60 vCPUs (AMD EPYC)."]}